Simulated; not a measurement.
{"formula": "V6Mo5Sb", "space_group": "Immm", "property": "optical response and colour of a metal", "method": {"name": "r²SCAN", "program": "dft", "known_error": "In our tests on 21 metals, its reflectance near 633 nm missed the measured one by 4 percentage points in the median, but by 19 to 28 in copper, TiN and AuAl₂, and in an earlier test by 38 in VN."}, "notes": ["The spectrum is that of independent particles, without local fields or spin–orbit coupling. The free electrons' damping isn't calculated, but taken as 0.1 eV. The transitions between bands are smeared by 0.1 eV, and their lifetimes, which would smooth peaks and dips, are left out.", "A reflectance is a flat surface's at normal incidence, and the colour is that of its mirror reflection in daylight. They and ε are means over polarisations. The film is free-standing and has that mean ε, and the sunlight is AM1.5G. The sphere is far smaller than the wavelength, and a value for a range is a mean over photon energy. The dip is the lowest clear local minimum from 390 to 750 nm, and its place is only rough.", "The lowest plasmon is taken as the first energy at which ε₁ rises through zero with an ε₂ under 2, or under 5 if that zero is sharp. The strongest peak of energy loss can lie far higher. Over 8 eV ε₁ often grazes zero, so the plasmon can be many eV wide, and another zero could have counted. Its energy hasn't been tested against measurement."], "structure": {"cell": {"a": 4.363, "b": 6.191, "c": 13.065}, "sites": [["V", "4g", 0, 0.2311, 0], ["V", "8l", 0, 0.2559, 0.3281], ["Mo", "2b", 0, 0.5, 0.5], ["Mo", "4i", 0, 0, 0.1689], ["Mo", "4j", 0.5, 0, 0.3381], ["Sb", "2c", 0.5, 0.5, 0]], "relaxed_in": "r²SCAN", "starting_structure": "a calculated one from the Alexandria database"}, "values": {"unscreened_plasma_energy_of_free_electrons_eV": 3.21, "least_unscreened_plasma_energy_over_polarisations_eV": 2.97, "polarisation_of_plasmon_and_onset": "along b", "lowest_plasmon_eV": 22.5, "interband_onset_eV": null, "reflectance_percent": {"450 nm": 58, "550 nm": 57, "633 nm": 60, "650 nm": 60}, "permittivity_at_633_nm": {"ε1": 1.4, "ε2": 31}, "dip_in_reflectance": {"wavelength_nm": 530, "reflectance_percent": 56}, "interband_ε2": {"0.5 eV": 92, "0.75 eV": 76, "1 eV": 61, "1.25 eV": 49, "1.5 eV": 42, "2 eV": 30, "3 eV": 26, "5 eV": 13}, "colour_CIELAB": {"L*": 80, "a*": 2, "b*": -1, "C*": 2}, "sunlight_absorbed_by_an_opaque_piece_percent": 37, "daylight_through_a_10_nm_film_percent": 15, "width_of_hyperbolic_range_eV": 0.0, "absorption_of_a_small_sphere_in_water_um2_per_um3": {"400 to 700 nm": 8.8, "700 to 1350 nm": 3.2}, "mean_interband_ε2_from_800_to_2500_nm": 62}, "ground_state": {"method": "r²SCAN", "program": "dft", "energy_above_hull_meV_per_atom": 48, "magnetic_order": "none"}, "notes_on_the_results": {"notes": ["The free electrons' plasma energy is 3.21 eV (3.2 along a, 3.4 along b and 3.0 along c). The plasmon is given for light polarised along b, where the crystal conducts best. That polarisation's ε₁ first rises through zero at 0.43 eV, but with an ε₂ of 102 that is too damped to count as a plasmon. The lowest zero that is sharp, or has little loss, is the plasmon at 22.50 eV.", "For light polarised along b, the ε₂ of the transitions between bands is already over 1 at 0.3 eV, the lowest energy that is looked at, so no onset is given. A clear window, in which it stays under 1 just above the plasmon, is looked for only where the plasmon lies under 5 eV.", "At 633 nm, depending on the polarisation, it reflects 58% along a, 60% along b and 61% along c, a contrast of 3 points.", "The absorption of a small sphere of it in water has no strong, clear peak between 0.5 and 5 eV, but rises to 31 μm² per μm³ by 5 eV. The sphere's plasmon needs ε₁ near −3.5 and a small ε₂.", "From 0.36 eV to 1.09 eV, ε₁ is negative for one polarisation and positive for another, and that is the widest of several such stretches. But to count as hyperbolic it has to be larger in size than ε₂ in both, and no such range is 0.05 eV wide. Within that stretch it comes nearest at 0.92 eV, where ε is −6.5 + 63i along a, 12 + 67i along b and 5.7 + 75i along c."]}, "run_times": {"this_property": ["r²SCAN single point with independent-particle optics (12 atoms, 320 k-points, 160-point k-mesh for the optics, 193 bands, k·p interpolation between the k-points): 2.7 min on 4 vCPUs (AMD EPYC)."]}}